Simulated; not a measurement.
{"formula": "Pt4Au5", "space_group": "I4/mmm", "property": "plasma frequency and Fermi velocity", "method": {"name": "r²SCAN", "program": "The DFT code and BoltzTraP2 26.3.1", "known_error": "In our tests on 28 metals, its plasma frequencies missed the measured ones by 13% in the median and were mostly too high, most of all in the magnets Fe and FeSn, at 1.7 and 2.6 times the measured."}, "notes": ["BoltzTraP2 interpolated the bands from 828 irreducible k-points. The sums over the Fermi surface are at 300 K, without spin–orbit coupling. The plasma frequency is Drude's, unscreened. All electrons are taken to have one mean free path λ, which isn't calculated. Correlations that make electrons heavier are left out."], "values": {"plasma_frequency_eV": 6.01, "rms_fermi_velocity_1e5_m_per_s": 5.97, "resistivity_times_mean_free_path_1e-16_ohm_m2": 9.08, "lowest_plasma_frequency_eV": 5.73, "highest_plasma_frequency_eV": 6.54, "resistivity_times_mean_free_path_along_best_axis_1e-16_ohm_m2": 7.42, "resistivity_times_mean_free_path_along_worst_axis_1e-16_ohm_m2": 10.2}, "structure": {"cell": {"a": 8.605, "c": 4.002}, "sites": [["Pt", "8i", 0.3394, 0, 0], ["Au", "2a", 0, 0, 0], ["Au", "8h", 0.3323, 0.3323, 0]], "relaxed_in": "r²SCAN", "starting_structure": "a calculated one from the Alexandria database"}, "ground_state": {"method": "r²SCAN", "program": "dft", "energy_above_hull_meV_per_atom": 41, "magnetic_order": "none"}, "notes_on_the_results": {"notes": ["The plasma frequency is 5.73 eV in the ab plane and 6.54 along c, with a root mean square of 6.01. On their own k-mesh, these sums have 0.64 states per eV and atom at the Fermi level.", "The resistivity times λ is 10.2 × 10⁻¹⁶ Ω m² in the ab plane and 7.42 along c, with a harmonic mean of 9.08."]}, "run_times": {"this_property": ["r²SCAN single point with band energies (9 atoms, 320 k-points, bands at 78 k-points): 23 s on 4 vCPUs (Intel Xeon).", "r²SCAN single point with band energies, 6 runs (9 atoms, 320 k-points): from 8 s (bands at 150 k-points) to 20 s (bands at 828 k-points) on 16 vCPUs (AMD EPYC), summing to 85 s.", "BoltzTraP2, band interpolation and Boltzmann transport, 4 runs (9 atoms, 7 bands): from 11 s (78 irreducible k-points) to 17 s (828 irreducible k-points) on 4 vCPUs (AMD EPYC), summing to 56 s.", "Together these used 28 vCPU-minutes."]}}